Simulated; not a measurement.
{"formula": "Li4VTe3O12", "space_group": "P2", "property": "magnetic ground state among collinear orders", "method": {"name": "r²SCAN", "program": "dft", "known_error": "On insulators without a U in our tests, it told rightly whether a magnet has a net moment or is an antiferromagnet in 124 of 135, missed measured ordered moments by 0.4 μB on average, and gave an order to 9 of 22 that really have none. Its competing phases and elements may have used any of our builds. Put on one zero, their energies agreed within 0.13 meV per atom in nine of ten, but about one magnetic run in fifty ended in another state."}, "notes": ["The moments are spins alone, and a site's is that within a sphere whose radius is about 0.4 of its atom's shortest bond.", "The values with spin–orbit coupling rest on a further run, with no atom moved and the spins started along c. All the others leave it out."], "caution": "Some of these results are doubtful; see the notes after them.", "values": {"magnetic_order": "antiferromagnetic", "kind_of_order_is_decided_in_this_method": true, "net_moment_μB_per_formula_unit": 0.0, "site_moments_μB": {"V": [0.79, -0.79]}, "with_spin_orbit": {"sizes_of_spin_moments_μB": {"V": 0.79}}, "without_it_on_the_same_k_points": {"sizes_of_spin_moments_μB": {"V": 0.79}}, "list_of_orders": [{"order": "the ground state's order (spins opposed in all of the V–V pairs at 4.96 Å, all at 5.12 Å and all at 8.75 Å)", "energy_meV_per_magnetic_atom": -5.8}, {"order": "spins opposed in all of the V–V pairs at 4.96 Å, all at 5.12 Å and none at 8.75 Å", "energy_meV_per_magnetic_atom": -5.8}, {"order": "spins opposed in none of the V–V pairs at 4.96 Å, all at 5.12 Å and all at 8.75 Å", "energy_meV_per_magnetic_atom": -5.5}, {"order": "spins opposed in none of the V–V pairs at 4.96 Å, all at 5.12 Å and none at 8.75 Å", "energy_meV_per_magnetic_atom": -5.4}, {"order": "parallel spins", "energy_meV_per_magnetic_atom": 0}]}, "structure": {"cell": {"a": 4.961, "b": 8.752, "c": 5.117, "beta": 94.59}, "sites": [["Li", "1a", 0, 0, 0], ["Li", "1b", 0, 0.3951, 0.5], ["Li", "1c", 0.5, 0.8191, 0], ["Li", "1d", 0.5, 0.5265, 0.5], ["V", "1a", 0, 0.5885, 0], ["Te", "1b", 0, 0.7659, 0.5], ["Te", "1c", 0.5, 0.2943, 0], ["Te", "1d", 0.5, 0.0922, 0.5], ["O", "2e", 0.1947, 0.5963, 0.6845], ["O", "2e", 0.2152, 0.7396, 0.2001], ["O", "2e", 0.2102, 0.9121, 0.6977], ["O", "2e", 0.265, 0.4406, 0.1418], ["O", "2e", 0.282, 0.1357, 0.1454], ["O", "2e", 0.294, 0.2677, 0.6627]], "relaxed_in": "r²SCAN", "starting_structure": "a calculated one from the Alexandria database"}, "ground_state": {"method": "r²SCAN", "program": "dft", "energy_above_hull_meV_per_atom": 71}, "notes_on_the_results": {"notes": ["By their coarse meshes of k-points, the list's energies can be several meV off.", "Another structure of this formula, one from the Materials Project in space group P1, lies 6 meV per atom below the crystal.", "Spins are opposed in all of the V–V pairs at 4.96 Å and in all at 5.12 Å. The spins form alternating (1 1 −1) layers, 3.4 Å apart.", "This is the lowest state found from nine collinear starts. The list's distances and energies, per V, are from rougher runs with fewer k-points, on the structure relaxed from parallel spins. With the full k-points, and relaxed only where that promised a gain, this state lies 5.8 meV per V below parallel spins. Relaxing this order promised next to no gain, so its structure is the one to which the parallel start relaxed. The list leaves out further states, from −0.2 up.", "Without a U, the gap in r²SCAN of a compound with moments on an open d shell can be several times too narrow."]}}